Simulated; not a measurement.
{"formula": "HfS2", "space_group": "P-3m1", "property": "a dopant's or impurity's charge states, levels and formation energy", "of": {"defect": "Zn on Hf's site"}, "series": ["Guests on Hf's site in HfS2 (P-3m1)", "Zn on Hf's site in different crystals"], "results": {"r²SCAN+rVV10": {"method": {"name": "r²SCAN+rVV10 supercell at one k-point, searched from several starting structures in PBEsol, corrected for its size, and set against HSE06's band edges, with the energies of the states that are stable or nearly so from a larger supercell of 108 atoms at four k-points", "program": "VASP 6.6.1 for the supercells and the alignment of the band edges, and our DFT code for the host's permittivities, gap in HSE06 and competing phases, with our own scripts for the search, the relaxations and the size correction", "known_error": "As it's run here, against 16 measured levels of s and p elements on a site (12 in Si or Ge), this method was 0.09 eV off on average, or 7% of the gap (34% at worst), where guessing mid-gap is 31% off. That passed our mark. It gave no value for 2 more. The tests of the method as it's run here weren't blind: the calculation, and our rules for which values count, were refined after results on those cases had been seen, though nothing was fitted to them. Formation energies were checked only for 8 interstitial 3d metals in Si, and were 0.43 eV (16%) from measured ones on average, and mostly too low.", "formation_energies": "They are VASP's, all lowered by 0.13 eV, which is our DFT code's difference from it on single points at a charge of −2, each with its own elements. That is because VASP's PAW files here are lighter."}, "values": {"host_band_gap_in_HSE06_eV": 1.85, "stable_charges": [0, -2], "further_charges_may_be_stable": true, "transition_levels": [{"charges": "0/-2", "above_valence_band_eV": 0.48, "below_conduction_band_eV": 1.37}], "formation_energy_with_fermi_level_at_valence_band_top_eV": {"0": 2.63, "-2": 3.6}, "formation_energy_with_fermi_level_in_mid_gap_eV": 1.74, "growth_for_these_energies": {"favours_the_defect": "most", "chemical_potentials_from_elements_at_0_K_eV": {"Zn": -1.79, "Hf": -5.1}, "in_equilibrium_with": ["solid ZnS from the Materials Project", "solid HfS₃ from the Materials Project"]}}, "bader_charges": {"method": "Bader's partition of r²SCAN+rVV10's density in our DFT code, on VASP's structures and spins, in units of e. They are usually much smaller than formal charges.", "by_the_cell's_charge": {"0": {"guest": 0.95, "atom_that_it_replaces": 2.25, "nearest_neighbours": [{"element": "S", "count": 4, "mean_charge": -0.92, "in_the_perfect_crystal": -1.12}]}, "−2": {"guest": 1.04, "atom_that_it_replaces": 2.25, "nearest_neighbours": [{"element": "S", "count": 6, "mean_charge": -1.11, "in_the_perfect_crystal": -1.12}]}}}, "second_code": {"method": "Our DFT code repeated the stable states in r²SCAN+rVV10 as single points on VASP's structures and spins, with its own PAW files and its own energies of the elements. It then searched each for a lower electronic state, with the spin free and the atoms held. The structures, the band edges, any change in a larger supercell and any hydrogen-like estimate are taken from the first calculation, so those aren't checked.", "levels_above_valence_band": {"(0/−2)": {"VASP_eV": 0.48, "dft_eV": 0.45, "difference_as_percent_of_the_gap": -1.6}}, "formation_energy_from_the_elements_in_mid_gap": {"VASP_eV": 5.18, "dft_eV": 5.05, "difference_as_percent": -2.5}, "search_by_charge": {"0": "It found no state more than 0.05 eV lower.", "−2": "It found no state more than 0.05 eV lower."}}}, "HSE06": {"method": {"name": "HSE06 supercell at one k-point, with the atoms relaxed from where r²SCAN+rVV10 left them after a search in PBEsol, and corrected for its size, with r²SCAN+rVV10's changes of energy in a larger supercell of 108 atoms at four k-points", "program": "Our DFT code, after the semilocal runs in VASP 6.6.1, with our own scripts for the search, the relaxations and the size correction", "known_error": "As it's run here, against 18 measured levels of s and p elements on a site (13 in Si or Ge), this method was 0.08 eV off on average, or 9% of the gap (36% at worst), and mostly too high, where guessing mid-gap is 32% off. That passed our mark. The tests of the method as it's run here weren't blind: the calculation, and our rules for which values count, were refined after results on those cases had been seen, though nothing was fitted to them."}, "values": {"host_band_gap_eV": 1.86, "stable_charges": [0, -2], "further_charges_may_be_stable": true, "transition_levels": [{"charges": "0/-2", "above_valence_band_eV": 0.59, "below_conduction_band_eV": 1.27}]}}, "DD-RSH-CAM": {"method": {"name": "DD-RSH-CAM supercell at one k-point, with the atoms relaxed from where r²SCAN+rVV10 left them after a search in PBEsol, and corrected for its size, with r²SCAN+rVV10's changes of energy in a larger supercell of 108 atoms at four k-points", "program": "Our DFT code, after the semilocal runs in VASP 6.6.1, with our own scripts for the search, the relaxations and the size correction", "known_error": "As it's run here, against 16 measured levels of s and p elements on a site (13 in Si or Ge), this method was 0.10 eV off on average, or 10% of the gap (42% at worst), and mostly too high, where guessing mid-gap is 31% off. That passed our mark. It gave no value for 2 more. The tests of the method as it's run here weren't blind: the calculation, and our rules for which values count, were refined after results on those cases had been seen, though nothing was fitted to them."}, "values": {"host_band_gap_eV": 2.07, "stable_charges": [0, -2], "further_charges_may_be_stable": true, "transition_levels": [{"charges": "0/-2", "above_valence_band_eV": 0.66, "below_conduction_band_eV": 1.4}]}}}, "agreement": "The functionals r²SCAN+rVV10, HSE06 and DD-RSH-CAM agree that this defect can turn negative (an acceptor level), and that it is stable at a charge of 0 and −2. A level counts here however deep it is, and needn't dope the crystal. Further charges may be stable in each. The one level that can be compared is (0/−2): r²SCAN+rVV10, HSE06 and DD-RSH-CAM put it 26%, 32% and 32% of the way up their gaps, and differ by 6% of the gap. These results aren't independent: the hybrids start from r²SCAN+rVV10's structures and spins, or from each other's, and try no other charge, and r²SCAN+rVV10 takes HSE06's band edges.", "formation_energy_from_the_elements_in_mid_gap": {"about": "The guest comes from its element at 0 K, and any atom that it replaces returns to its own, so no compound limits their chemical potentials. The Fermi level is in the middle of HSE06's gap, and each method has its own lowest charge there. The elements have r²SCAN's structures and magnetic orders in each method, but for weak moments and moves worth under 0.05 eV, and any change that r²SCAN found in a larger supercell is added in each. Unless it's noted otherwise, the r²SCAN and rev-vdW-DF2 values are VASP's, shifted by our DFT code's difference from it on single points in r²SCAN. The HSE06 value comes from the same code and supercells as its levels, with no dispersion forces. The rev-vdW-DF2 value comes from single points in VASP on r²SCAN's structures and spins, at each charge within 0.5 eV of the lowest in r²SCAN. HSE06's and rev-vdW-DF2's formation energies haven't been checked against measurements. HSE06's value rests on elemental Hf, and a hybrid is poorly suited to a metal with partly filled d bands.", "r²SCAN+rVV10": {"program": "VASP, shifted towards our DFT code", "charge": -2, "energy_eV": 5.05}, "HSE06": {"program": "our DFT code", "charge": -2, "energy_eV": 5.14, "by_charge_with_fermi_level_at_valence_band_top_eV": {"0": 5.82, "−2": 7.0}}, "rev-vdW-DF2": {"program": "VASP, shifted towards our DFT code", "charge": -2, "energy_eV": 4.64}, "agreement": {"on_the_sign": "they agree", "spread_eV": 0.5, "spread_as_percent_of_the_mean_size": 10}}, "explaining_quantities": {"about": "These are for the first supercell, and the charges that came out stable, except those whose energy is only an estimate. Each functional relaxes from the last one's structure, and stops once it's predicted to gain under 8 meV more (16 in r²SCAN, after its first step), so distances may be a few hundredths of an Å off its own minimum, or still the last one's. One k-point can split bonds that should be equal, by as much as 6% for a soft centre in a narrow gap, and so a splitting of that size doesn't show a real distortion. A guest's move off its site may be false too. Orbitals are Kohn–Sham ones at the supercell's one k-point, which misses the band edges, and count from that functional's own valence-band top with no correction for the cell's charge, so they aren't transition levels. The nearest atoms needn't all be bonded.", "host_band_edges_on_r²SCAN+rVV10's_structure_with_the_mean_potentials_aligned": {"r²SCAN+rVV10": {"valence_band_top_eV": 0.0, "conduction_band_bottom_eV": 1.35}, "HSE06": {"valence_band_top_eV": -0.3, "conduction_band_bottom_eV": 1.55}}, "host_static_permittivity_in_r²SCAN_principal_values": [5.4, 35.5, 35.5], "r²SCAN+rVV10": {"moments_and_shares": "within VASP's atomic spheres", "nearest_atoms_of_the_replaced_atom_Å": {"S": [2.54, 2.54, 2.54, 2.54, 2.54, 2.54]}, "by_charge": {"0": {"nearest_atoms_Å": {"S": [2.28, 2.3, 2.39, 2.43, 2.78], "Hf": [3.0]}, "guest_off_its_site_Å": 0.96, "largest_move_of_a_host_atom_Å": 0.81, "the_cell's_moment_μB": 0, "highest_filled_orbital": {"eV": -0.19, "percent_on_the_guest": 1}, "lowest_empty_orbital": {"eV": 1.58, "percent_on_the_guest": 0}}, "-2": {"nearest_atoms_Å": {"S": [2.54, 2.54, 2.56, 2.56, 2.57, 2.58]}, "guest_off_its_site_Å": 0.03, "largest_move_of_a_host_atom_Å": 0.08, "the_cell's_moment_μB": 0, "highest_filled_orbital": {"eV": 0.31, "percent_on_the_guest": 4}, "lowest_empty_orbital": {"eV": 1.38, "percent_on_the_guest": 0}}}}, "HSE06": {"moments_and_shares": "Hirshfeld's and Voronoi's, in our DFT code", "nearest_atoms_of_the_replaced_atom_Å": {"S": [2.54, 2.54, 2.54, 2.54, 2.54, 2.54]}, "by_charge": {"0": {"nearest_atoms_Å": {"S": [2.28, 2.3, 2.41, 2.43, 2.78], "Hf": [3.01]}, "guest_off_its_site_Å": 0.96, "largest_move_of_a_host_atom_Å": 0.81, "the_cell's_moment_μB": 0, "highest_filled_orbital": {"eV": -0.2, "percent_on_the_guest": 1}, "lowest_empty_orbital": {"eV": 2.12, "percent_on_the_guest": 0}}, "-2": {"nearest_atoms_Å": {"S": [2.54, 2.55, 2.56, 2.56, 2.57, 2.58]}, "guest_off_its_site_Å": 0.02, "largest_move_of_a_host_atom_Å": 0.07, "the_cell's_moment_μB": 0, "highest_filled_orbital": {"eV": 0.29, "percent_on_the_guest": 3}, "lowest_empty_orbital": {"eV": 1.9, "percent_on_the_guest": 0}}}}, "DD-RSH-CAM": {"moments_and_shares": "Hirshfeld's and Voronoi's, in our DFT code", "nearest_atoms_of_the_replaced_atom_Å": {"S": [2.54, 2.54, 2.54, 2.54, 2.54, 2.54]}, "by_charge": {"0": {"nearest_atoms_Å": {"S": [2.3, 2.32, 2.42, 2.43, 2.76], "Hf": [3.02]}, "guest_off_its_site_Å": 0.96, "largest_move_of_a_host_atom_Å": 0.8, "the_cell's_moment_μB": 0, "highest_filled_orbital": {"eV": -0.21, "percent_on_the_guest": 1}, "lowest_empty_orbital": {"eV": 2.32, "percent_on_the_guest": 0}}, "-2": {"nearest_atoms_Å": {"S": [2.55, 2.56, 2.57, 2.57, 2.58, 2.59]}, "guest_off_its_site_Å": 0.02, "largest_move_of_a_host_atom_Å": 0.07, "the_cell's_moment_μB": 0, "highest_filled_orbital": {"eV": 0.27, "percent_on_the_guest": 2}, "lowest_empty_orbital": {"eV": 2.11, "percent_on_the_guest": 0}}}}}, "structure": {"host": {"relaxed_in": "r²SCAN+rVV10", "relaxed_by": "our DFT code", "cell": {"a": 3.63, "c": 5.88}, "sites": [["Hf", "1a", 0, 0, 0], ["S", "2d", "1/3", "2/3", 0.2446]], "starting_structure": "a calculated one from the Materials Project"}, "defect_in_r²SCAN+rVV10": {"supercell_vectors_Å": [[10.891, 0.0, 0.0], [5.446, 9.432, 0.0], [0.0, 0.0, 11.76]], "the_16_nearest_atoms_from_the_guest_by_charge_Å": {"0": [["S", 1.37, -1.57, 0.9], ["S", -0.55, 1.97, 1.05], ["S", 1.17, 0.72, -1.97], ["S", -2.21, -1.0, 0.15], ["S", -2.26, 0.27, -1.6], ["Hf", 2.91, -0.39, -0.64], ["Hf", 1.19, 2.81, -0.55], ["S", -0.52, -2.63, -2.29], ["S", 3.02, 1.72, 0.82], ["Hf", -2.41, 2.82, -0.41], ["Hf", 1.15, -3.49, -0.8], ["S", 1.2, 0.68, 3.82], ["S", -0.68, 3.73, -2.01], ["Hf", -2.36, -3.51, -0.99], ["S", 3.04, -2.44, -2.11], ["S", -0.69, -4.45, 0.69]], "-2": [["S", 0.0, 2.11, 1.41], ["S", 1.83, -1.06, 1.41], ["S", -1.83, -1.07, 1.43], ["S", -1.83, 1.05, -1.46], ["S", 0.0, -2.12, -1.46], ["S", 1.84, 1.05, -1.47], ["Hf", -1.78, 3.08, -0.03], ["Hf", -3.56, -0.01, -0.02], ["Hf", 1.78, 3.08, -0.04], ["Hf", 3.56, -0.01, -0.03], ["Hf", -1.78, -3.09, -0.02], ["Hf", 1.78, -3.09, -0.03], ["S", 3.64, 2.09, 1.4], ["S", -3.64, 2.1, 1.41], ["S", 0.0, -4.21, 1.41], ["S", 0.0, 4.2, -1.46]]}}}, "notes": {"on all the methods": ["Charges from 0 to −2 were calculated, in a supercell of 54 atoms whose images lie 10.9 Å apart. There, at one mean-value k-point, away from Γ, VASP relaxed 38 defect structures with PBEsol, and then, with r²SCAN+rVV10, the best at each charge that the defect held. A relaxation stops, often at its first step in the second functional, once it is predicted to gain under 4 meV more in the first or 8 meV in the second (16 after its first step), and that gain is counted. One that runs out of steps may have up to 50 meV left. The size correction (after Kumagai and Oba) uses a static permittivity of 5 to 36 by axis. Of the structures in PBEsol, 20 began from random distortions, at charges of 0, −1 and −2. Where PBEsol left other forms near the best there, the lowest few were relaxed in r²SCAN+rVV10 too. Last, three in PBEsol began from the best structure of a nearby charge. That stage, with its finds carried to nearby charges, lowered the first supercell's own state by 0.14 eV at 0. Since the first supercell's size can decide between close structures, two more of them, at a charge of 0, were relaxed in r²SCAN+rVV10 in a larger one too. No clearly lower state came of that.", "No run was made at a positive charge, since the search stops where PBEsol shows no level of the defect's own for more holes, so such a state isn't ruled out.", "This Zn has no valence electron left to give once the defect's charge is −2, so at 0 the further holes are on the host's atoms.", "Only the nearest neighbours are listed, so longer bonds may be left out.", "Every value leaves out spin–orbit coupling, which in r²SCAN+rVV10 hardly changes the host's gap.", "The host was relaxed with its symmetry kept. On a coarser k-mesh that both codes took, VASP's gap with the supercell's PAW files differs from our DFT code's in HSE06 by −0.019 eV (−1.0%), and in DD-RSH-CAM by −0.070 eV (−3.4%). The conduction-band bottom is set by our DFT code's gap, so depths below it from VASP's cells would change by as much against VASP's own.", "DD-RSH-CAM's share of exact exchange comes from the electronic permittivity in r²SCAN, and wasn't made self-consistent. Fitted to the screening in the random-phase approximation on r²SCAN's bands, its inverse range is 1.31 Å⁻¹.", "The search can still miss a lower structure. In 91 settled defects of a random sample, twelve further random starting structures at each charge that they held lowered the least energy at some Fermi level by over 0.1 eV in 11, in r²SCAN's first supercell. The median of those falls was 0.4 eV (17% of the gap), and the largest 1.9 eV. Counting unstable charges too, 27 of 424 states fell by over 0.1 eV. This record's values include no such further random structures.", "At a charge of 0, the stage with random starts replaced the search's earlier state, for a gain of under 0.5 eV. That earlier state may not have gone on to any larger supercell or hybrid, where it could be the lower. ", "To scale any error here, 0.1 eV is 5.4% of this crystal's gap in HSE06. The tests and other runs of ours that the methods' notes cite mostly used earlier builds of the programs."], "on r²SCAN+rVV10": ["Aligned by the mean electrostatic potential, HSE06's valence-band top lies 0.30 eV below r²SCAN+rVV10's, and its conduction-band bottom 0.20 eV above r²SCAN+rVV10's, whose gap is 1.35 eV with the supercell's settings. Unless it is said below, a deep level stays put while those edges move, so its depth changes by that edge's shift.", "With r²SCAN+rVV10, VASP also relaxed the states that are stable or nearly so in a larger supercell, of 108 atoms whose images lie 13.9 Å apart, and corrected them likewise. That changed their energies by +0.16 eV at 0, −0.04 eV at −1 with the hole trapped, −0.05 eV at −1 with the hole trapped in another way and −0.27 eV at −2. In that cell they and the perfect crystal were last relaxed with four k-points in place of one, which by itself changed their energies by up to 0.01 eV, except that a state with a trapped or a widely spread carrier kept one, and takes that change from a state without it. One more state was run in that cell, but at a charge of −1, a carrier that was held in the first cell didn't stay localised there by our test, which can be too strict, so its energy is less sure. The results include those changes, while the structures and the relaxation that follows a capture are the first cell's. Any other charge takes the change of the nearest one that was repeated without a trapped carrier. Counting from the valence-band top, the first cell alone gave (0/−2) at 0.70 eV. A still larger cell might move (0/−2) and the formation energy by up to as much again, either way.", "The level (0/−2) takes more than one electron at once, but there the charge −1 lies 0.07 eV higher with its hole self-trapped (and its self-interaction taken out), so near that a negative U isn't shown.", "At a charge of −2, it has 6 S at 2.54 to 2.58 Å, where Hf had 6 S at 2.54 Å. At a charge of 0, it has 4 S at 2.28 to 2.43 Å, where Hf had 6 S at 2.54 Å (of which 2 S are now 2.78 to 3.53 Å away), and lies 1.0 Å off the site, and 2 S atoms have moved 0.6 to 0.8 Å towards the defect's site, and two S have formed a bond of 2.16 Å.", "The following capture's numbers are only for information, and aren't settled, since one of its two states is never stable. At a charge of −1 the defect can capture an electron from the conduction-band bottom, which frees 1.44 eV. The atoms then move, by 4.5 amu^½ Å in mass-weighted distance, and give 0.57 eV to phonons, so the emission peaks at 0.87 eV. Of that relaxation, 0.18 eV is the correction for the cell's size, mostly for the ions' polarisation beyond it. The motion and its forces are only those within the cell. By the forces that set off that motion, the phonons' mean energy is 23 meV, and so the Huang–Rhys factor is 25. That makes the band 0.27 eV wide at half its height in the cold, and 0.42 eV at 300 K. The two states' parabolas cross 0.34 eV up, which is the classical barrier to capture without light. Any error in HSE06's gap passes into these energies. This capture is at the level (−1/−2), 0.41 eV above the valence-band top and 1.44 eV below the conduction-band bottom. That isn't among the levels above, since the state at a charge of −1 misses being stable by 0.07 eV where it comes nearest. In that state the hole traps itself. It is shared by two S, which close from 3.57 to 3.21 Å and hold 33% and 30% of its orbital.", "With the Fermi level at the valence-band top, the formation energy is 3.19 eV at a charge of −1. By these runs that charge is never stable.", "With the Fermi level less than 0.06 eV below the conduction-band bottom its energy is below zero, so it would form until it had pushed the Fermi level back.", "The chemical potentials rest on energies at 0 K in r²SCAN+rVV10, by our DFT code, of the elements, the host and any competing phases, each relaxed within its symmetry and searched for lower magnetic states in small cells. Those phases were picked from lists of known and predicted crystals by earlier calculations and learned potentials' estimates, so one may have been missed. Unmeasured cells that seem to be only the host with a little of the guest weren't counted."], "on HSE06": ["Our DFT code then relaxed the perfect cell and four of the defect's structures in HSE06, on the same lattice but without dispersion forces. The perfect cell's atoms moved by up to 0.01 Å, which gained 0.01 eV, and the defect's structures were given the same moves beforehand. The valence-band top and the gap of 1.86 eV are HSE06's by our DFT code for the crystal's own cell, whose atoms were relaxed likewise, but on a k-mesh and with its symmetry kept. That widened the gap by 0.01 eV.", "At each structure's end our DFT code searched for a lower electronic state, with the net spin free. The atoms were held in that search, so it can miss a state that is lower only once they have moved. For the states that count it found none more than 0.03 eV lower.", "With r²SCAN+rVV10, VASP also relaxed the states that are stable or nearly so in a larger supercell, of 108 atoms whose images lie 13.9 Å apart, and corrected them likewise. That changed their energies by +0.16 eV at 0, −0.04 eV at −1 and −0.27 eV at −2. In that cell they and the perfect crystal were last relaxed with four k-points in place of one, which by itself changed their energies by up to 0.01 eV, except that a state with a trapped or a widely spread carrier kept one, and takes that change from a state without it. One more state was run in that cell, but at a charge of −1, a carrier that was held in the first cell didn't stay localised there by our test, which can be too strict, so its energy is less sure. HSE06 wasn't run in that cell, and its energies at those charges are given the same changes. A still larger cell might move a level by up to as much again, either way. Any other charge takes the change of the nearest one that was repeated without a trapped carrier. Where its own hole is spread and not trapped, that state takes the change of the one without it.", "As the Fermi level rises through the gap, the defect's charge goes from 0 to −2. (0/−2) lies 0.59 eV above the valence-band top and 1.27 eV below the conduction-band bottom. It takes more than one electron at once (negative U), and there the charge −1 lies 0.29 eV higher. No positive state was found to be stable in the gap.", "Counting from the valence-band top, the study from r²SCAN+rVV10's energies, in HSE06's gap of 1.85 eV on r²SCAN's structure, has (0/−2) at 0.48 eV.", "At a charge of −2, it has 6 S at 2.54 to 2.58 Å, where Hf had 6 S at 2.55 Å. At a charge of 0, it has 5 S at 2.28 to 2.78 Å, where Hf had 6 S at 2.55 Å (of which 1 S is now 3.52 Å away), and lies 1.0 Å off the site, and 2 S atoms have moved 0.7 to 0.8 Å towards the defect's site, and two S have formed a bond of 2.15 Å.", "The defect's own relaxation in HSE06 gained 0.02 eV at 0, 0.09 eV at −1 and 0.02 eV at −2.", "The following capture's numbers are only for information, and aren't settled, since one of its two states isn't counted as stable. At a charge of 0 the defect can capture an electron from the conduction-band bottom, which frees 0.98 eV. Its luminescence isn't settled, since with the atoms held the charge of −1 didn't stay on the defect, so these numbers are only for information. The atoms then move, by 9.7 amu^½ Å in mass-weighted distance, and give 0.99 eV to phonons, which is more than that, so it gives off no light. By the forces that set off that motion, the phonons' mean energy is 5 meV, and so the Huang–Rhys factor is 209. The two states' parabolas cross 0.00 eV up, which is the classical barrier to capture without light. Any error in HSE06's gap passes into these energies. This capture is at the level (0/−1), 0.89 eV above the valence-band top and 0.98 eV below the conduction-band bottom. That isn't among the levels above, since the state at a charge of −1 misses being stable by 0.29 eV where it comes nearest. In that state, with one unpaired electron and 77% of the atoms' spin on two S, it has 6 S at 2.43 to 2.59 Å, where Hf had 6 S at 2.55 Å, and lies 0.3 Å off the site."], "on DD-RSH-CAM": ["Our DFT code then relaxed the perfect cell and four of the defect's structures in DD-RSH-CAM, on the same lattice but without dispersion forces. The perfect cell's atoms moved by up to 0.01 Å, which gained 0.02 eV, and the defect's structures were given the same moves beforehand. The valence-band top and the gap of 2.07 eV are DD-RSH-CAM's by our DFT code for the crystal's own cell, whose atoms were relaxed likewise, but on a k-mesh and with its symmetry kept. That hardly changed the gap. DD-RSH-CAM's share of exact exchange falls from 100% at short range to 13% at long range, which is the inverse of the crystal's electronic permittivity, and is half way between at 0.4 Å. Where a band edge is made of d levels whose shell isn't full, DD-RSH-CAM's gap can be far too wide: by 1 to 3 eV in the monoxides from MnO to NiO (Liu et al., 2020, J. Phys.: Condens. Matter 32, 015502). In our tests it is 0.7 eV too wide in TiO₂, whose shell is empty, and in LiCoO₂, whose cobalt has no moment, it is 6.5 eV where HSE06 gives 4.2.", "At each structure's end our DFT code searched for a lower electronic state, with the net spin free. The atoms were held in that search, so it can miss a state that is lower only once they have moved. For the states that count it found none more than 0.03 eV lower.", "With r²SCAN+rVV10, VASP also relaxed the states that are stable or nearly so in a larger supercell, of 108 atoms whose images lie 13.9 Å apart, and corrected them likewise. That changed their energies by +0.16 eV at 0, −0.04 eV at −1 and −0.27 eV at −2. In that cell they and the perfect crystal were last relaxed with four k-points in place of one, which by itself changed their energies by up to 0.01 eV, except that a state with a trapped or a widely spread carrier kept one, and takes that change from a state without it. One more state was run in that cell, but at a charge of −1, a carrier that was held in the first cell didn't stay localised there by our test, which can be too strict, so its energy is less sure. DD-RSH-CAM wasn't run in that cell, and its energies at those charges are given the same changes. A still larger cell might move a level by up to as much again, either way. Any other charge takes the change of the nearest one that was repeated without a trapped carrier. Where its own hole is spread and not trapped, that state takes the change of the one without it.", "As the Fermi level rises through the gap, the defect's charge goes from 0 to −2. (0/−2) lies 0.66 eV above the valence-band top and 1.40 eV below the conduction-band bottom. It takes more than one electron at once (negative U), and there the charge −1 lies 0.28 eV higher. No positive state was found to be stable in the gap.", "Counting from the valence-band top, the study from r²SCAN+rVV10's energies, in HSE06's gap of 1.9 eV, has (0/−2) at 0.48 eV. That puts (0/−2) 1.37 eV below HSE06's conduction-band bottom.", "At a charge of −2, it has 6 S at 2.55 to 2.59 Å, where Hf had 6 S at 2.55 Å. At a charge of 0, it has 5 S at 2.30 to 2.76 Å, where Hf had 6 S at 2.55 Å (of which 1 S is now 3.51 Å away), and lies 1.0 Å off the site, and 2 S atoms have moved 0.7 to 0.8 Å towards the defect's site, and two S have formed a bond of 2.14 Å.", "The defect's own relaxation in DD-RSH-CAM gained 0.03 eV at 0, 0.08 eV at −1 and 0.01 eV at −2.", "The following capture's numbers are only for information, and aren't settled, since one of its two states isn't counted as stable. At a charge of 0 the defect can capture an electron from the conduction-band bottom, which frees 1.12 eV. Its luminescence isn't settled, since with the atoms held the charge of −1 didn't stay on the defect, so these numbers are only for information. The atoms then move, by 9.9 amu^½ Å in mass-weighted distance, and give 1.02 eV to phonons, so the emission peaks at 0.10 eV. By the forces that set off that motion, the phonons' mean energy is 5 meV, and so the Huang–Rhys factor is 211. That makes the band 0.17 eV wide at half its height in the cold, and 0.54 eV at 300 K. The two states' parabolas cross 0.00 eV up, which is the classical barrier to capture without light. Any error in DD-RSH-CAM's gap passes into these energies. This capture is at the level (0/−1), 0.94 eV above the valence-band top and 1.12 eV below the conduction-band bottom. That isn't among the levels above, since the state at a charge of −1 misses being stable by 0.28 eV where it comes nearest. In that state, with one unpaired electron and 77% of the atoms' spin on two S, it has 6 S at 2.45 to 2.61 Å, where Hf had 6 S at 2.55 Å, and lies 0.3 Å off the site."]}, "run_times": ["HSE06 single point, with a search for lower states, in our DFT code (54 atoms): 14 s on one H200.", "HSE06 relaxation, with a search for lower states, in our DFT code, 4 runs (54 atoms): 14 to 26 s each on one H200.", "HSE06 band edges of the host in our DFT code (3 atoms): 7 s on 16 vCPUs (AMD EPYC).", "HSE06 relaxation of the host's own cell in our DFT code (3 atoms): 13 s on 8 vCPUs (Intel Xeon).", "HSE06 band edges of the host in our DFT code (3 atoms): 11 s on 8 vCPUs (AMD EPYC).", "HSE06 relaxation, with a search for lower states, in our DFT code (54 atoms): 17 s on one H100.", "DD-RSH-CAM single point, with a search for lower states, in our DFT code (54 atoms): 22 s on one H200.", "DD-RSH-CAM relaxation, with a search for lower states, in our DFT code, 5 runs (54 atoms): 13 to 45 s each on one H200.", "DD-RSH-CAM band edges of the host in our DFT code (3 atoms): 7 s on 16 vCPUs (AMD EPYC).", "DD-RSH-CAM relaxation of the host's own cell in our DFT code (3 atoms): 11 s on 8 vCPUs (AMD EPYC).", "DD-RSH-CAM band edges of the host in our DFT code (3 atoms): 16 s on 8 vCPUs (Intel Xeon).", "HSE06 single point, with a search for lower states, in our DFT code (54 atoms): 489 s on 8 vCPUs (Intel Xeon).", "DD-RSH-CAM single point, with a search for lower states, in our DFT code (54 atoms): 758 s on 8 vCPUs (AMD EPYC).", "HSE06 single point of a reference in our DFT code, 2 runs (2 atoms): 15 to 21 s each on 8 vCPUs (AMD EPYC).", "r²SCAN+rVV10 single point, with a search for lower states, in our DFT code, 3 runs (54 atoms): 34 to 57 s each on 8 vCPUs (AMD EPYC, Intel Xeon).", "r²SCAN+rVV10 single point of a reference in our DFT code, 2 runs (2 atoms): 5 to 6 s each on 8 vCPUs (AMD EPYC)."]}